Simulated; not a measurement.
{"material": "amorphous B₅₉Mg₂₄Ge₁₇ oxide", "family": "silicate glasses and oxynitrides", "design": {"base": "B", "second": "Ge", "second_percent": 17, "third": "Mg", "third_percent": 24, "fourth": null, "fourth_percent": 0, "nitrogen": 0}, "nominal_atomic_percent": {"B": 23.94, "Ge": 6.9, "Mg": 9.74, "O": 59.43}, "method": "One cell of this glass, which learned potentials quenched from the melt and DFT then relaxed. One cell's values scatter about the glass's. Springs kept the hot anions from pairing. So fast a quench leaves more disorder than a real glass has, and the composition may really crystallise or unmix. VASP then calculated the cells in r²SCAN+rVV10 at one k-point, without spin. A cell counts as relaxed if no force is over 0.15 eV/Å. A learned potential proposes how the ions follow a strain or a field, and directions in which it slides are pinned. That can leave one cell's modulus a fifth too high. The moduli are Voigt's averages, an upper bound. Neighbours are counted within 1.32 times the cation's usual distance to its three nearest anions, and their means are over the cations. The mean bond length averages each kind of bond's median. The formation energy is from the elements' crystals and molecules, whose runs had their own cutoff and k-meshes, with no correction. The electrons' responses are plain r²SCAN's. The spectrum is of independent electrons on a finer mesh, with the empty bands raised by HSE06's shift. Tauc's line is fitted where α is 30,000 to 200,000 per cm, and no gap is given where it ends well below the cells' lowest transitions. The index is at 633 nm, from ε∞ in a finite field, with that spectrum's dispersion.", "check_against_measurements": {"summary": "Against measurements on dense films and bulk glasses of oxides and oxynitrides, this method's mean error, and its root-mean-square error in a change, were: density 1% low and 5% (45 cases); Young's modulus 18% low and 21% (29 cases); index 1% high and 3% (34 cases); dielectric constant κ 3% low and 37% (76 cases); Tauc gap 13% low and 23% (31 cases, and 1 with no value). Over amorphous materials of all sorts, they were 1% high and 2% for 50 bond lengths, and 1% high and 13% for 53 coordination numbers. No formation energy or thermal conductivity was compared.", "properties": {"density": {"bar": "met", "least_change_taken_as_resolved": "12%"}, "Young's modulus": {"bar": "missed, with an error in a change of 21% (23% among films), against a bar of 11% and 64% for predicting no change", "least_change_taken_as_resolved": "26%"}, "refractive index": {"bar": "missed, with an error in a change of 4.1% among films, against a bar of 3.5% and 19% for predicting no change", "least_change_taken_as_resolved": "7%"}, "dielectric constant κ": {"bar": "missed, with an error in a change of 37% (45% among films), against a bar of 15% and 90% for predicting no change", "least_change_taken_as_resolved": "57%"}, "Tauc gap": {"bar": "missed, with an error in a change of 23%, against a bar of 9% and 39% for predicting no change", "least_change_taken_as_resolved": "26%"}, "mean bond length": {"bar": "missed, with an error in a change of 2.7% among films, against a bar of 2% and 22% for predicting no change", "least_change_taken_as_resolved": "4%"}, "mean coordination number": {"bar": "missed, with an error in a change of 13% (15% among films), against a bar of 10% and 69% for predicting no change", "least_change_taken_as_resolved": "17%"}}}, "atoms_in_the_cell": {"B": 24, "Ge": 7, "Mg": 10, "O": 60}, "density_g_per_cm3": 2.704, "mean_coordination": 3.732, "mean_bond_length_angstrom": 1.662, "formation_energy_ev_per_atom": -2.453, "failures": ["It gave no elastic constants. They came out unstable, which this method's noise can cause."], "structure_from_the_learned_potential": {"cubic_cell_side_angstrom": 10.663, "positions_angstrom": {"B": [[0.653, 8.185, 0.588], [2.59, 6.823, 7.141], [10.403, 3.653, 4.5], [1.449, 10.517, 0.925], [5.005, 9.175, 9.908], [8.831, 7.63, 8.071], [10.148, 10.417, 5.509], [7.344, 6.401, 1.537], [0.188, 5.363, 1.958], [0.858, 0.67, 7.405], [10.213, 7.882, 5.129], [9.404, 5.09, 7.845], [9.166, 6.963, 3.072], [2.731, 2.166, 3.982], [3.255, 8.185, 5.141], [5.102, 5.269, 1.032], [4.689, 3.126, 6.994], [0.554, 5.535, 6.078], [2.331, 2.284, 6.408], [2.676, 1.978, 0.182], [5.163, 9.901, 5.354], [1.421, 6.494, 9.444], [4.36, 3.842, 3.118], [8.324, 4.275, 5.711]], "Ge": [[6.643, 10.351, 1.018], [4.984, 1.069, 3.283], [7.911, 2.146, 0.888], [5.795, 5.103, 5.229], [4.666, 6.626, 9.083], [6.451, 7.814, 6.765], [8.862, 4.686, 10.579]], "Mg": [[2.688, 9.847, 9.391], [9.728, 9.809, 2.595], [0.294, 8.643, 7.739], [0.208, 2.268, 1.609], [2.384, 5.55, 4.003], [2.532, 4.521, 0.661], [8.694, 8.313, 0.056], [8.74, 1.869, 4.004], [5.16, 1.519, 9.352], [2.041, 4.418, 7.858]], "O": [[4.606, 4.999, 3.976], [6.172, 7.139, 8.381], [7.877, 7.047, 2.619], [5.419, 4.244, 6.686], [1.872, 2.76, 0.915], [8.351, 4.963, 6.837], [7.471, 3.834, 0.602], [1.236, 10.279, 8.15], [4.048, 8.136, 9.782], [9.533, 0.103, 4.38], [6.711, 1.148, 10.629], [1.987, 5.794, 6.292], [8.116, 6.341, 0.364], [9.292, 3.326, 5.333], [3.218, 1.088, 3.318], [8.172, 9.694, 1.383], [3.023, 8.01, 6.531], [1.509, 5.429, 2.139], [5.652, 0.405, 4.773], [10.429, 2.891, 3.394], [2.716, 7.447, 4.199], [1.582, 9.198, 0.406], [6.072, 5.985, 1.652], [10.481, 0.644, 6.501], [4.72, 5.445, 10.372], [8.18, 7.901, 6.875], [9.559, 8.009, 3.925], [1.885, 5.247, 9.603], [9.948, 5.899, 2.867], [0.585, 0.257, 1.837], [2.039, 1.88, 5.158], [4.069, 9.301, 4.846], [6.168, 8.977, 10.606], [10.329, 4.614, 0.903], [5.238, 10.556, 2.01], [7.627, 1.498, 2.48], [0.608, 4.637, 4.872], [10.506, 6.774, 5.798], [2.985, 3.446, 3.585], [3.685, 2.457, 10.13], [0.084, 4.848, 7.256], [9.247, 8.681, 8.855], [1.604, 1.853, 7.487], [2.351, 0.589, 0.163], [9.185, 4.194, 8.971], [7.342, 4.407, 4.753], [5.324, 2.791, 3.204], [5.886, 6.823, 5.468], [10.54, 9.082, 5.791], [5.903, 9.428, 6.433], [4.267, 4.426, 1.712], [1.596, 7.252, 8.278], [4.591, 10.328, 9.395], [5.157, 2.057, 7.553], [0.758, 7.076, 10.48], [3.64, 6.03, 7.833], [3.257, 3.272, 6.698], [9.355, 6.438, 8.409], [9.497, 2.016, 0.316], [10.249, 8.314, 1.361]]}}, "structure_relaxed_by_dft": {"cubic_cell_side_angstrom": 10.658, "positions_angstrom": {"B": [[0.648, 8.168, 0.585], [2.6, 6.812, 7.136], [10.396, 3.642, 4.492], [1.457, 10.509, 0.919], [5.022, 9.167, 9.888], [8.821, 7.631, 8.066], [10.172, 10.411, 5.509], [7.325, 6.412, 1.551], [0.179, 5.36, 1.97], [0.879, 0.674, 7.407], [10.227, 7.875, 5.137], [9.387, 5.086, 7.844], [9.161, 6.965, 3.079], [2.722, 2.152, 3.96], [3.245, 8.179, 5.132], [5.102, 5.263, 1.038], [4.694, 3.12, 6.962], [0.552, 5.521, 6.084], [2.34, 2.285, 6.388], [2.681, 1.979, 0.156], [5.155, 9.893, 5.347], [1.424, 6.48, 9.441], [4.335, 3.845, 3.114], [8.307, 4.293, 5.689]], "Ge": [[6.642, 10.338, 1.022], [5.004, 1.072, 3.274], [7.869, 2.168, 0.929], [5.778, 5.114, 5.211], [4.678, 6.609, 9.075], [6.448, 7.816, 6.758], [8.84, 4.695, 10.588]], "Mg": [[2.703, 9.818, 9.399], [9.746, 9.792, 2.598], [0.303, 8.641, 7.754], [0.206, 2.263, 1.603], [2.371, 5.533, 4.02], [2.512, 4.526, 0.678], [8.684, 8.325, 0.058], [8.744, 1.849, 4.018], [5.176, 1.517, 9.326], [2.052, 4.399, 7.862]], "O": [[4.558, 5.005, 3.986], [6.189, 7.135, 8.379], [7.872, 7.063, 2.628], [5.441, 4.236, 6.67], [1.863, 2.757, 0.886], [8.34, 4.973, 6.822], [7.44, 3.861, 0.642], [1.258, 10.273, 8.15], [4.058, 8.126, 9.766], [9.55, 0.094, 4.376], [6.692, 1.16, 10.642], [1.989, 5.779, 6.296], [8.098, 6.357, 0.372], [9.265, 3.329, 5.31], [3.231, 1.083, 3.295], [8.185, 9.708, 1.387], [3.039, 8.002, 6.529], [1.501, 5.43, 2.156], [5.657, 0.402, 4.769], [10.432, 2.87, 3.392], [2.684, 7.435, 4.202], [1.579, 9.184, 0.397], [6.055, 5.991, 1.675], [10.501, 0.656, 6.493], [4.739, 5.432, 10.365], [8.178, 7.906, 6.862], [9.581, 8.007, 3.926], [1.898, 5.234, 9.603], [9.917, 5.879, 2.875], [0.584, 0.26, 1.825], [2.047, 1.86, 5.146], [4.06, 9.295, 4.831], [6.191, 8.971, 10.585], [10.322, 4.627, 0.896], [5.234, 10.532, 2.013], [7.583, 1.506, 2.523], [0.607, 4.623, 4.874], [10.503, 6.761, 5.806], [2.954, 3.439, 3.563], [3.689, 2.455, 10.091], [0.079, 4.827, 7.265], [9.245, 8.682, 8.855], [1.627, 1.862, 7.484], [2.368, 0.581, 0.158], [9.126, 4.2, 8.971], [7.335, 4.451, 4.72], [5.314, 2.806, 3.223], [5.861, 6.836, 5.46], [10.558, 9.075, 5.802], [5.876, 9.425, 6.443], [4.257, 4.416, 1.71], [1.608, 7.244, 8.276], [4.601, 10.323, 9.381], [5.139, 2.036, 7.52], [0.755, 7.06, 10.472], [3.654, 6.012, 7.822], [3.265, 3.281, 6.656], [9.359, 6.442, 8.397], [9.455, 2.048, 0.349], [10.237, 8.296, 1.365]]}}, "run_times": ["melt and quench on the learned potential PET-MAD-S 1.6 (with VASP's single points, to correct its pressure), 6 runs (99 to 101 atoms): 6,198 to 7,380 s each on 4 vCPUs (AMD EPYC).", "r²SCAN+rVV10 relaxation in VASP, 6 runs (99 to 101 atoms): 371 to 1,265 s each on 16 vCPUs (AMD EPYC, Intel Xeon).", "r²SCAN response to a field in VASP, 4 runs (99 to 101 atoms): 863 to 1,599 s each on 16 vCPUs (AMD EPYC, Intel Xeon).", "r²SCAN+rVV10 force constants in VASP, 4 runs (99 to 101 atoms): 866 to 1,182 s each on 16 vCPUs (AMD EPYC).", "r²SCAN+rVV10 elastic constants in VASP, 5 runs (99 to 101 atoms): 1,508 to 2,894 s each on 16 vCPUs (AMD EPYC, Intel Xeon).", "HSE06 levels in VASP, 4 runs (99 to 101 atoms): 130 to 218 s each on 16 vCPUs (AMD EPYC, Intel Xeon).", "r²SCAN optical spectrum in VASP, 4 runs (99 to 101 atoms): 595 to 674 s each on 16 vCPUs (AMD EPYC).", "r²SCAN response to a field in VASP (again, by damped steps, as the Born charges had missed their sum rule), 2 runs (99 to 101 atoms): 1,127 to 1,203 s each on 16 vCPUs (Intel Xeon).", "r²SCAN+rVV10 elastic constants in VASP, with no result: 2,852 s on 16 vCPUs (AMD EPYC)."]}